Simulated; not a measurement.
{"formula": "Li4CeNp3S8", "space_group": "R-3m", "property": "a calculation that gave no result", "of": {"calculation": "an absorption spectrum", "settings": {"gap": "HSE06", "wavelength": 589, "thickness": 500}}, "method": {"name": "an absorption spectrum, for the crystal as relaxed in r²SCAN", "program": "dft"}, "notes": ["The remaining notes are on the crystal's structure and ground state.", "r²SCAN leaves the 4f electron of trivalent Ce at the Fermi level, which can make an insulator a metal. A partly filled 4f shell has several states in r²SCAN, and a calculation can end in one that is up to 0.1 eV per atom above the lowest.", "A partly filled 5f shell has several states in r²SCAN, and a calculation can end in one that is up to 0.1 eV per atom above the lowest, with another gap and another ranking of the magnetic orders.", "The ground state's moments on neptunium are the spins alone, without the orbital moments that spin–orbit coupling brings. The real moments on neptunium, and their order, may be quite different, or they may vanish.", "Beside the open 4f shell of trivalent Ce, Eu or Yb, the gap in r²SCAN usually opens at the 4f levels, and was 4 to 8 times too narrow in our tests on five oxides.", "r²SCAN can choose the wrong magnetic order, or give one to a crystal that really has none."], "caution": "The crystal's structure or ground state is in some doubt; see the notes after the results.", "structure": {"cell": {"a": 8.102, "c": 18.536}, "sites": [["Li", "3a", 0, 0, 0], ["Li", "9e", 0.5, 0, 0], ["Ce", "3b", 0, 0, 0.5], ["Np", "9d", 0.5, 0, 0.5], ["S", "6c", 0, 0, 0.2504], ["S", "18h", 0.1652, 0.8348, 0.0817]], "relaxed_in": "r²SCAN", "starting_structure": "a calculated one from the Alexandria database"}, "ground_state": {"method": "r²SCAN", "program": "dft", "energy_above_hull_meV_per_atom": 32, "magnetic_order": "ferrimagnetic", "kind_of_order_is_decided_in_this_method": false}, "notes_on_the_results": {"notes": ["The electrons settled in another state when the spectrum was calculated.", "The remaining notes are on the crystal's structure and ground state.", "The magnetic order is undecided, since the lowest states are too close to rank with confidence.", "A further run with spin–orbit coupling ended with markedly other moments than the ground state's, which may or may not be the coupling's doing."]}, "run_times": {"this_calculation": ["r²SCAN single point with independent-particle optics, stopped by an error (16 atoms, 5×5×5 k-mesh, 115 empty bands, spin-polarised): 4.7 min on 16 vCPUs (Intel Xeon).", "r²SCAN single point with independent-particle optics (16 atoms, 5×5×5 k-mesh, 1 k-point for the optics, 68 empty bands, spin-polarised): 5.9 min on 16 vCPUs (Intel Xeon).", "Together these used 2.8 vCPU-hours."]}}